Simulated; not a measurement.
{"formula": "Mn3AgN", "space_group": "Pm-3m", "property": "magnetic ground state among collinear orders", "method": {"name": "r²SCAN", "program": "dft", "known_error": "On metals of V to Ni other than oxides and halides in our tests, it told rightly whether a magnet has a net moment or is an antiferromagnet in 82 of 96, made strong magnets' net moments 14% too large on average, and gave moments to 13 of 22 that have no magnetic order. Its competing phases and elements may have used one too. Put on one zero, their energies agreed within 0.13 meV per atom in nine of ten, but about one magnetic run in fifty ended in another state."}, "notes": ["The moments are spins alone, and a site's is that within a sphere whose radius is about 0.4 of its atom's shortest bond.", "Moments that are too large can reverse the polarisation's sign, as they do in iron.", "In our tests r²SCAN made most magnetic metals' net moments too large, a few by over half. A weak moment can be several times too large, and even a large one may not be real.", "r²SCAN's large moments on Mn made several metals' volumes over 5% too large in our tests."], "caution": "Some of these results are doubtful; see the notes after them.", "values": {"magnetic_order": "ferromagnetic", "kind_of_order_is_decided_in_this_method": true, "net_moment_μB_per_formula_unit": 10.96, "magnetisation_T": 1.96, "site_moments_μB": {"Mn": 3.3, "N": -0.07}, "spin_polarisation_at_fermi_level_percent": -19, "list_of_orders": [{"order": "parallel spins", "energy_meV_per_magnetic_atom": 0}, {"order": "spins opposed in 2/3 of the Mn–Mn pairs at 2.85 Å and none of the bridged Mn–Mn pairs at 4.02 Å", "energy_meV_per_magnetic_atom": 21}, {"order": "spins opposed in 2/3 of the Mn–Mn pairs at 2.85 Å and 1/3 of the bridged Mn–Mn pairs at 4.02 Å", "energy_meV_per_magnetic_atom": 24}, {"order": "spins opposed in half of the Mn–Mn pairs at 2.85 Å and all of the bridged Mn–Mn pairs at 4.02 Å", "energy_meV_per_magnetic_atom": 120}]}, "structure": {"cell": {"a": 4.024}, "sites": [["Mn", "3c", 0, 0.5, 0.5], ["Ag", "1a", 0, 0, 0], ["N", "1b", 0.5, 0.5, 0.5]], "relaxed_in": "r²SCAN", "starting_structure": "a measured one from the Crystallography Open Database"}, "measured": ["The measured magnetic order is antiferromagnetic, in a mixed Γ4g and Γ5g pattern (quoted by Singh et al., arXiv:2009.06440, 2020).", "The measured ordered moment of its Mn atoms is 3.1 μB, at 4.2 K (quoted by Deng et al., Microstructures, 2023).", "A real order can be non-collinear, or repeat over a longer distance than any of the few arrangements that are calculated.", "An ordered moment that is measured by neutrons includes the orbital part, and in an antiferromagnet is lowered by zero-point fluctuations of the spins, while a calculated one is the spin within a sphere."], "ground_state": {"method": "r²SCAN", "program": "dft", "energy_above_hull_meV_per_atom": 0}, "notes_on_the_results": {"notes": ["By their coarse meshes of k-points, the list's energies can be several meV off.", "The polarisation is averaged over about 0.1 eV, and is negative since it favours the minority spin.", "The pairs that N bridges at over 140° are Mn–N–Mn at 4.02 Å (180°).", "This is the lowest state found from five collinear starts. The list's distances and energies, per Mn, are from rougher runs with fewer k-points, on the structure relaxed from parallel spins. With the two compared states relaxed and with the full k-points, the best other state (spins opposed in 1/3 of the Mn–Mn pairs at 2.85 Å and 1/3 of bridged Mn–Mn at 4.02 Å) lies 12.1 meV per Mn higher. The list leaves out further states, from +27 up."]}}